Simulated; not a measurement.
{"formula": "MoTe2", "space_group": "P-6m2", "property": "Seebeck coefficient against doping and temperature", "of": {"carriers": "electrons"}, "method": {"name": "Boltzmann equation at a constant relaxation time, on r²SCAN's bands with spin–orbit coupling and without rVV10", "program": "The DFT code and BoltzTraP2 26.3.1", "known_error": "In our tests on 18 doped crystals with gaps under 1 eV in r²SCAN, it missed 76 measured coefficients by 24 μV/K in the median, and nine in ten by under 100. Our checks add no k-points between the lines that a note describes, so a value can occasionally be off by several times what they show, above all where many bands cross near an edge, as in a supercell."}, "notes": ["Each mass is that of one parabolic band with as many electrons and the same conductivity or Seebeck coefficient. Those are of the electrons alone, and count the undoped crystal's own among them.", "The values without an axis are for grains of all orientations side by side.", "While one sign of carrier conducts, the coefficient depends on how the relaxation time changes with energy, and not on its length. The second set of values has scattering in proportion to the density of states, which in doped crystals missed measurements by more, nearly always falling short, and sometimes had the wrong sign.", "Doping only moves the Fermi level in the static crystal's bands, which is crude at 10²¹ per cm³. Phonon drag and polarons are left out, and whether the crystal can be so doped or so heated isn't calculated.", "The remaining notes are on the crystal's structure and ground state.", "Without spin–orbit coupling, a narrow gap in r²SCAN+rVV10 of a compound of Sb, Te, Hg or Tl can be too wide as well as too narrow."], "caution": "Some of these results are doubtful; see the notes after them.", "structure": {"cell": {"a": 3.54, "c": 22.015}, "sites": [["Mo", "1a", 0, 0, 0], ["Mo", "2h", "1/3", "2/3", 0.3222], ["Te", "2g", 0, 0, 0.2406], ["Te", "2g", 0, 0, 0.4037], ["Te", "2h", "1/3", "2/3", 0.0815]], "relaxed_in": "r²SCAN+rVV10", "starting_structure": "a calculated one from the Alexandria database"}, "values": {"net_doping_per_cm3": [1e+18, 1e+19, 1e+20, 1e+21], "seebeck_coefficient_microvolt_per_K": {"300 K": [-596, -399, -213, -79], "600 K": [-702, -505, -311, -138], "900 K": [-366, -543, -364, -177]}, "seebeck_coefficient_with_scattering_by_density_of_states_microvolt_per_K": {"300 K": [-528, -330, -143, -35], "600 K": [-625, -429, -235, -75], "900 K": [-253, -469, -293, -114]}, "seebeck_coefficient_by_axis_microvolt_per_K": {"a": {"300 K": [-607, -410, -224, -83], "600 K": [-709, -512, -317, -137], "900 K": [-315, -540, -364, -174]}, "c": {"300 K": [-567, -370, -178, -56], "600 K": [-676, -479, -286, -142], "900 K": [-656, -556, -364, -192]}}, "conductivity_over_relaxation_time_1e18_per_ohm_m_s": {"300 K": [0.042, 0.42, 4.0, 31], "600 K": [0.033, 0.33, 3.2, 27], "900 K": [0.067, 0.27, 2.6, 23]}, "conductivity_over_relaxation_time_by_axis_1e18_per_ohm_m_s": {"a": {"300 K": [0.046, 0.46, 4.5, 40], "600 K": [0.039, 0.39, 3.9, 34], "900 K": [0.085, 0.33, 3.1, 28]}, "c": {"300 K": [0.034, 0.34, 3.0, 13], "600 K": [0.02, 0.2, 1.9, 13], "900 K": [0.03, 0.15, 1.5, 12]}}, "undoped_seebeck_coefficient_microvolt_per_K": {"600 K": -284, "900 K": -182}, "undoped_seebeck_coefficient_with_scattering_by_density_of_states_microvolt_per_K": {"600 K": -151, "900 K": -70}, "undoped_seebeck_coefficient_by_axis_microvolt_per_K": {"a": {"600 K": -193, "900 K": -115}, "c": {"600 K": -849, "900 K": -645}}, "undoped_conductivity_over_relaxation_time_1e18_per_ohm_m_s": {"600 K": 0.0016, "900 K": 0.058}, "undoped_conductivity_over_relaxation_time_by_axis_1e18_per_ohm_m_s": {"a": {"600 K": 0.0021, "900 K": 0.076}, "c": {"600 K": 0.00069, "900 K": 0.022}}, "undoped_carriers_of_each_sign_per_cm3": {"600 K": 3.2e+16, "900 K": 1.4e+18}, "fermi_level_above_the_conduction_band_bottom_eV": {"300 K": [-0.11, -0.05, 0.02, 0.13], "600 K": [-0.29, -0.17, -0.05, 0.1], "900 K": [-0.45, -0.32, -0.14, 0.06]}, "conductivity_mass_in_electron_masses": {"300 K": [0.67, 0.67, 0.7, 0.91], "600 K": [0.86, 0.86, 0.88, 1.0], "900 K": [1.1, 1.1, 1.1, 1.2]}, "seebeck_mass_in_electron_masses": {"300 K": [2.2, 2.2, 2.3, 2.8], "600 K": [2.5, 2.5, 2.6, 2.7], "900 K": [2.6, 2.6, 2.6, 2.6]}, "highest_power_factor_over_relaxation_time_1e10_W_per_m_K2_s": {"300 K": 22, "600 K": 52, "900 K": 72}, "doping_at_that_power_factor_per_cm3": {"300 K": 4e+20, "600 K": 8e+20, "900 K": 1e+21}, "seebeck_coefficient_at_that_power_factor_microvolt_per_K": {"300 K": -124, "600 K": -156, "900 K": -177}, "gap_of_these_bands_eV": 0.93}, "ground_state": {"method": "r²SCAN+rVV10", "program": "dft", "energy_above_hull_meV_per_atom": 11, "magnetic_order": "none"}, "notes_on_the_results": {"notes": ["The undoped crystal's own electrons and holes change the coefficient by 10 μV/K or more up to 10¹⁹ per cm³ at 900 K, and the second set's often at heavier doping and lower temperature too. Those values hang on the gap, and on giving electrons and holes the same relaxation time. r²SCAN usually makes a gap too narrow. HSE06 gives these bands a gap of 1.17 eV.", "The bands have a gap of 0.93 eV, against a gap of 0.96 eV without spin–orbit coupling.", "The sums count the calculated bands' states within 1.2 eV of the band edges, with BoltzTraP2's limit on the Fermi function's argument (fd._FD_XMAX) set to 60. For the second set, our script finds the mean squared velocity at each energy in bins of 0.005 meV, on up to eight randomly shifted k-meshes.", "BoltzTraP2 interpolated the bands from 369 k-points that symmetry leaves distinct, and misses further points near the edges by about 1 meV. The crystal's lattice planes lie up to 22.0 Å apart, so each k-point near a band edge was put on a line of 16 across the zone, at right angles to those planes. As a check, the sums were repeated with lines of half as many, and with a Fourier series that is smoother from one line to the next, each time with other random shifts. That changes the given tables of Seebeck coefficients and conductivities by 2% or less, with a coefficient's size taken as at least 86 μV/K and at most 500.", "The undoped values hang on the gap, and the coefficient above all on the assumption that electrons and holes have the same relaxation time. At 600 K they hold only for a perfect crystal, since a real one's defects can outnumber so few carriers. At 300 K so few carriers cross the gap that they aren't given.", "The highest power factor is sought among the dopings of 10¹⁷ to 10²¹ per cm³ that give the coefficient the carriers' own sign, and leave the Fermi level within 0.5 eV of the gap. At 900 K it is still rising at one of those limits.", "The remaining notes are on the crystal's structure and ground state.", "The crystal lies 11 meV per atom above another structure of this formula, a measured one (COD 9009147) in space group P6_3/mmc."]}, "run_times": {"this_property": ["r²SCAN single point, 2 runs (9 atoms): 6 s (49 k-points) and 12 s (242 k-points) on 4 vCPUs (AMD EPYC).", "r²SCAN single point with band energies, 2 runs (9 atoms, 162 k-points): 14 s (bands at 26 k-points) and 22 s (bands at 75 k-points) on 4 vCPUs (AMD EPYC).", "r²SCAN+SOC single point with band energies, 3 runs (9 atoms, 128 k-points): from 31 s (bands at 32 k-points) to 35 s (bands at 95 k-points) on 16 vCPUs, summing to 97 s.", "r²SCAN+SOC single point with band energies, 2 runs (9 atoms, 128 k-points): 4.0 min (bands at 133 k-points) and 5.5 min (bands at 134 k-points) on 4 vCPUs (Intel Xeon).", "BoltzTraP2, band interpolation and Boltzmann transport, 3 runs (9 atoms, 30 bands): from 33 s (205 irreducible k-points) to 84 s (369 irreducible k-points) on 4 vCPUs (AMD EPYC), summing to 3.1 min.", "Together these used 80 vCPU-minutes."]}}